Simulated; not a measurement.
{"what": "The least recoil energy that knocks Si off a surface, as in sputtering and in the ion step of plasma atomic layer etching", "surface": "bare β-Si₃N₄(10-10)", "kick": "It's given to the Si atom, along the outward normal.", "series": "Other records change the material, its ending, the modifier, its coverage, the kicked atoms or the angle.", "method": "Born–Oppenheimer molecular dynamics in plane-wave PAW DFT, with r²SCAN in VASP, a cutoff of 400 eV and no dipole correction. It has Γ alone, Gaussian smearing of 0.08 eV, whose free energy it follows, and the PAW files H, N and Si.", "search": "The kicked atoms are given one common velocity, and the rest start still, at 0 K. Velocity Verlet moves them on VASP's forces, with no thermostat and a time step that keeps each move under about 0.1 Å. As bonds stretch, the electrons are solved again from spin-polarised starts, and a lower state is taken. A trial near the threshold then goes back to about where that state became the lower. The energy that it still gains is added to the outward motion of the kicked atoms and their ligands. A trial ends once the leading atom has turned back, or has come clear, with whatever it carries, by 2.5 Å more than the covalent radii's sum and at least 4 Å, or by 0.8 Å less once it's over the whole slab and pulled by under 0.2 eV/Å. One that does neither in 1.6 ps or 700 steps, or that nears the slab's next image, counts as not leaving. One that is clear counts as leaving if it has energy to spare. That is its kinetic energy along the normal, less the binding that remains and the numerical drift of the total energy, of which a hot molecule, or one with atoms that weren't kicked, is charged only its rise's share. The binding comes from the slab and the fragment calculated apart, each neutral and as it stands. Kicks are tried until one that takes it off and one that doesn't lie within 6%. That assumes that a stronger kick never does less, which can fail where the atom runs into others or can take them with it. Where that seemed likely, a weaker kick was tried too.", "limits": "This is one site and one direction, and counts only the first flight. What leaves is taken to be neutral, and the electrons stay in their lowest state that was found. Their total spin is free to change, which a real flight may be too quick for, and would then cost more. There are no vibrations, which would spread the threshold, and no spin–orbit coupling, which would lower it for a heavy open-shell atom. It isn't the ion energy at which sputtering begins, since an ion passes on only part of its energy, and that has to be turned outwards.", "check_against_measurements": "Three thresholds in r²SCAN were checked against electron-beam damage. A threshold's largest part is the energy to free an atom, which was checked by 24 elements' cohesive energies, without zero-point or spin–orbit terms. In r²SCAN those are a mean of 0.36 eV (6%) off, and the differences between elements 0.51 eV (25%), of which 94% have the right sign. The three thresholds meet the marks that were set beforehand, and those differences miss theirs, of 20%. Neither check has a surface of this sort, so it's unchecked.", "slab": "H₁₂N₄₈Si₃₆, over 132 Å². The slab was cut from the bulk crystal, with six planes of Si. Its lowest layers are held at the bulk's places, and their cut bonds are capped with H. Its top was annealed with the learned potential PET-MAD-S 1.6, and r²SCAN+rVV10 then chose among several forms. This is the cleaved face, on which half of the threefold Si atoms have sunk towards a fourth N. It has states in the gap. Its lattice is r²SCAN+rVV10's, from our DFT code. Its free atoms were relaxed in r²SCAN in VASP, to a largest force of 0.03 eV/Å.", "threshold_in_r²SCAN": {"eV": 14.0, "between_eV": [13.65, 14.4], "found": "as the middle of those two kicks, to within 2.7%", "the_Si_leaves_just_above_it_as": "Si", "ratio_to_the_frozen_removal_energy": 1.04}, "the_kicked_atoms": {"about": "In r²SCAN, before the kick. Bonds are judged by distance, up to 1.25 times the covalent radii's sum, but none is counted between a compound's cations, and only one for an H on a non-metal. Bader's charges scatter by about 0.1 e between like atoms.", "kicked_mass_Da": 28.1, "depth_of_the_Si_under_the_highest_atom_Å": 0.08, "bonds_to_the_rest_Å": {"Si–N": [1.63, 1.65, 1.65]}, "Bader_charges_e": {"the_kicked_Si": 2.96, "mean_of_the_atoms_that_hold_it": {"N": -2.28}}, "the_slab's_gap_on_these_k_points_eV": 1.9}, "frozen_removal_energy": {"about": "The energy to take the kicked atoms far away with every atom frozen, theirs and the slab's, as single points on the r²SCAN structure. The slab and the free atoms are each neutral, and each the lowest that a few starting spins led to. The other methods start from r²SCAN's electronic states, and only rVV10 has long-range dispersion. Nothing relaxes, so it's more than a desorption energy.", "eV": {"r²SCAN": 13.45, "r²SCAN+rVV10": 13.63, "PBEsol": 13.89, "RPBE": 12.27, "HSE06": 13.97}, "the_methods": "agree that it costs energy", "spread_eV": 1.7, "spread_%_of_r²SCAN's": 12.6, "moments_in_r²SCAN_μB": {"free Si": 2, "the slab that is left": 4.0}}, "trials_in_r²SCAN": [{"kick_eV": 13.65, "outcome": "the Si turned back", "after_fs": 179, "steps_calculated": 91, "highest_rise_Å": 3.71, "gained_by_changes_of_spin_state_eV": 0.11, "drift_of_the_total_energy_%_of_the_kick": 0.2}, {"kick_eV": 14.4, "outcome": "Si leaves", "after_fs": 98, "steps_calculated": 64, "highest_rise_Å": 4.3, "kinetic_energy_along_the_normal_eV": 0.59, "binding_that_remains_eV": 0.15, "spare_eV": 0.39, "gained_by_changes_of_spin_state_eV": 0.11, "drift_of_the_total_energy_%_of_the_kick": 0.3}, {"kick_eV": 19.13, "outcome": "Si leaves", "after_fs": 55, "steps_calculated": 50, "highest_rise_Å": 4.47, "kinetic_energy_along_the_normal_eV": 5.71, "binding_that_remains_eV": 0.33, "spare_eV": 5.33, "gained_by_changes_of_spin_state_eV": 0.29, "drift_of_the_total_energy_%_of_the_kick": 0.2}], "least_energy_of_a_particle_that_could_give_the_kick": {"about": "By the kinematics of one elastic head-on collision, from the r²SCAN threshold. They hold only for one direct hit from behind the atom, as by an electron that has crossed a thin foil, and aren't thresholds for a plasma's ions.", "an_ion_eV": {"He": 32.1, "Ne": 14.4, "Ar": 14.5, "Kr": 18.6, "Xe": 24.2}, "an_electron_keV": 156.0}, "tests_of_the_method": {"The frozen removal energy in r²SCAN on a shifted 2×2 mesh": {"eV": 13.55, "difference_eV": 0.1, "difference_%": 0.7}, "The whole search in PBEsol, on the slab relaxed in it at the same lattice": {"eV": 14.01, "difference_eV": -0.02, "difference_%": -0.1, "between_eV": [13.63, 14.38], "note": "The kicks that were tried don't resolve this difference."}, "The whole search in RPBE, on the slab relaxed in it at the same lattice": {"eV": 12.33, "difference_eV": -1.7, "difference_%": -12.1, "between_eV": [12.0, 12.66]}}, "structure": {"about": "In Å, with atoms counted from 0.", "cell": [[11.558, 0.0, 0.0], [-1.572, 11.451, 0.0], [0.0, 0.0, 20.4]], "symbols": ["Si", "Si", "Si", "Si", "Si", "Si", "N", "N", "N", "N", "N", "N", "N", "N", "N", "N", "N", "N", "N", "N", "N", "N", "N", "N", "Si", "Si", "Si", "Si", "Si", "Si", "Si", "Si", "Si", "Si", "Si", "Si", "N", "N", "N", "N", "N", "N", "N", "N", "N", "N", "N", "N", "Si", "Si", "Si", "Si", "Si", "Si", "Si", "Si", "Si", "Si", "Si", "Si", "N", "N", "N", "N", "N", "N", "N", "N", "N", "N", "N", "N", "N", "N", "N", "N", "N", "N", "Si", "Si", "Si", "Si", "Si", "Si", "H", "H", "H", "H", "H", "H", "H", "H", "H", "H", "H", "H"], "positions": [[8.683, 2.225, 3.477], [10.872, 0.317, 3.477], [6.495, 4.134, 3.477], [-0.071, 9.859, 3.477], [2.118, 7.951, 3.477], [4.306, 6.042, 3.477], [5.232, 0.477, 3.956], [5.848, 10.02, 3.956], [3.044, 2.386, 3.956], [8.037, 8.111, 3.956], [10.225, 6.203, 3.956], [0.855, 4.294, 3.956], [7.058, 2.571, 3.975], [9.247, 0.663, 3.975], [4.87, 4.48, 3.975], [9.863, 10.205, 3.975], [0.493, 8.297, 3.975], [2.681, 6.388, 3.975], [3.159, 9.145, 4.179], [5.348, 7.237, 4.179], [0.971, 11.054, 4.179], [7.536, 5.328, 4.179], [9.725, 3.42, 4.179], [0.355, 1.511, 4.179], [2.614, 10.729, 4.629], [4.802, 8.82, 4.629], [1.998, 1.186, 4.629], [6.991, 6.912, 4.629], [9.18, 5.004, 4.629], [-0.19, 3.095, 4.629], [6.138, 1.516, 4.997], [6.754, 11.059, 4.997], [3.95, 3.425, 4.997], [8.943, 9.15, 4.997], [-0.427, 7.242, 4.997], [1.761, 5.333, 4.997], [7.274, 0.606, 5.906], [7.871, 10.152, 5.908], [5.067, 2.518, 5.908], [10.079, 8.24, 5.906], [0.69, 6.335, 5.908], [2.898, 4.423, 5.906], [2.765, 10.876, 6.365], [4.775, 8.768, 6.477], [1.971, 1.134, 6.477], [7.142, 7.059, 6.365], [9.152, 4.951, 6.477], [-0.04, 3.242, 6.365], [4.003, 10.173, 7.406], [6.273, 8.195, 7.405], [3.468, 0.561, 7.405], [8.38, 6.356, 7.406], [10.65, 4.378, 7.405], [1.198, 2.539, 7.406], [7.385, 0.757, 7.652], [8.022, 10.279, 7.654], [5.218, 2.645, 7.654], [10.19, 8.391, 7.652], [0.841, 6.462, 7.654], [3.009, 4.574, 7.652], [6.977, 2.475, 7.877], [9.103, 0.493, 8.011], [4.726, 4.31, 8.011], [9.781, 10.109, 7.877], [0.349, 8.127, 8.011], [2.6, 6.292, 7.877], [3.025, 9.003, 8.37], [5.243, 7.069, 8.367], [0.866, 10.886, 8.367], [7.402, 5.186, 8.37], [9.62, 3.252, 8.367], [0.22, 1.369, 8.37], [4.875, 11.108, 8.384], [7.077, 9.187, 8.387], [4.272, 1.552, 8.387], [9.252, 7.291, 8.384], [-0.105, 5.369, 8.387], [2.071, 3.474, 8.384], [1.408, 9.329, 8.309], [3.708, 7.549, 7.836], [-0.669, 11.366, 7.836], [5.785, 5.512, 8.309], [8.084, 3.732, 7.836], [10.162, 1.695, 8.309], [4.838, 0.961, 3.159], [5.454, 10.504, 3.159], [2.649, 2.87, 3.159], [7.642, 8.595, 3.159], [9.831, 6.686, 3.159], [0.461, 4.778, 3.159], [8.768, 2.326, 2.0], [10.956, 0.417, 2.0], [6.58, 4.234, 2.0], [0.014, 9.96, 2.0], [2.203, 8.051, 2.0], [4.391, 6.142, 2.0]], "held_atoms": [0, 1, 2, 3, 4, 5, 6, 7, 8, 9, 10, 11, 12, 13, 14, 15, 16, 17, 18, 19, 20, 21, 22, 23, 24, 25, 26, 27, 28, 29, 30, 31, 32, 33, 34, 35, 84, 85, 86, 87, 88, 89, 90, 91, 92, 93, 94, 95], "kicked_atoms": [78], "direction_of_the_kick": [0, 0, 1], "moves_of_over_0.2_Å_by_the_end_of_the_trial_at_14.4_eV": {"N 42": [-0.14, -0.16, 0.0], "N 43": [0.23, 0.31, -0.08], "N 44": [0.31, 0.27, -0.07], "Si 48": [-0.18, -0.22, 0.01], "Si 50": [-0.2, -0.22, 0.02], "N 62": [-0.03, -0.16, 0.13], "N 63": [-0.15, -0.07, 0.38], "N 64": [-0.15, -0.17, 0.0], "N 65": [-0.04, -0.14, 0.37], "N 66": [0.4, -0.05, 0.34], "N 68": [-0.12, 0.38, 0.34], "N 72": [-0.62, 0.51, -0.12], "N 74": [0.58, -0.55, -0.15], "Si 78": [0.11, 0.21, 4.3], "Si 79": [-0.13, -0.19, 0.9], "Si 80": [-0.19, -0.17, 0.91]}}, "run_times": ["r²SCAN relaxation in VASP (96 atoms): 489 s on 16 vCPUs (AMD EPYC).", "single point in VASP (r²SCAN), 6 runs (95 to 96 atoms): 79 to 1,856 s each on 16 vCPUs (AMD EPYC, Intel Xeon).", "single points of a free atom or molecule in VASP, in several spin states (r²SCAN) (1 atoms): 33 s on 16 vCPUs (AMD EPYC).", "a leg of a r²SCAN trajectory in VASP, 13 runs (96 atoms): 1,014 to 5,081 s each on 16 vCPUs (AMD EPYC, Intel Xeon).", "PBEsol relaxation in VASP (96 atoms): 325 s on 16 vCPUs (AMD EPYC).", "a leg of a PBEsol trajectory in VASP, 3 runs (96 atoms): 1,442 to 4,567 s each on 16 vCPUs (AMD EPYC).", "single point in VASP (PBEsol) (95 atoms): 323 s on 16 vCPUs (AMD EPYC).", "single points of a free atom or molecule in VASP, in several spin states (PBEsol) (1 atoms): 12 s on 16 vCPUs (Intel Xeon).", "RPBE relaxation in VASP (96 atoms): 243 s on 16 vCPUs (AMD EPYC).", "a leg of a RPBE trajectory in VASP, 6 runs (96 atoms): 1,775 to 4,711 s each on 16 vCPUs (AMD EPYC, Intel Xeon).", "single point in VASP (RPBE), 2 runs (95 atoms): 227 to 681 s each on 16 vCPUs (AMD EPYC, Intel Xeon).", "single points of a free atom or molecule in VASP, in several spin states (RPBE) (1 atoms): 16 s on 16 vCPUs (AMD EPYC).", "single points in VASP (r²SCAN, r²SCAN+rVV10, PBEsol, RPBE), 2 runs (95 to 96 atoms): 97 to 311 s each on 16 vCPUs (AMD EPYC, Intel Xeon).", "single points of a free atom or molecule in VASP, in several spin states (r²SCAN, r²SCAN+rVV10, PBEsol, RPBE) (1 atoms): 51 s on 16 vCPUs (AMD EPYC).", "r²SCAN single point in VASP, with Bader's charges by critic2 (96 atoms): 90 s on 16 vCPUs (AMD EPYC).", "single points in VASP (r²SCAN, HSE06), 2 runs (95 to 96 atoms): 247 to 740 s each on 16 vCPUs (AMD EPYC).", "single points of a free atom or molecule in VASP, in several spin states (r²SCAN, HSE06) (1 atoms): 46 s on 16 vCPUs (AMD EPYC)."]}